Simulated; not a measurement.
{"formula": "Mg2Se3O8", "space_group": "C2/c", "property": "electronic permittivity and Born charges", "method": {"name": "HSE06 perturbation theory, with the ions held, on the structure from r²SCAN", "program": "dft", "known_error": "In our tests of HSE06 on 19 crystals without moments, the electronic permittivity was typically 2% from the measured one, and at worst 35% too low."}, "notes": ["The indices and the reflectance, at normal incidence, hold well below the gap and above the vibrations, and the polarisability is by Clausius and Mossotti's relation. A single permittivity is a mean over directions, and the single index and the reflectance follow from the mean electronic permittivity. The principal indices are listed lowest first, and the birefringence is their spread.", "Tensors have x along a and y in the plane of a and b, and a Born tensor is that of the atom at its site's listed position, with a row for each direction of the field. An element's sites are numbered in the structure's order.", "The structure's stability wasn't tested in HSE06.", "The remaining notes are on the crystal's structure and ground state.", "The gap in r²SCAN is typically 20 to 30% too narrow, by our tests."], "caution": "The crystal's structure or ground state is in some doubt; see the notes after the results.", "values": {"electronic_permittivity": 3.01, "refractive_index": 1.73, "principal_refractive_indices": [1.633, 1.661, 1.898], "birefringence": 0.265, "reflectance_below_the_gap": 0.072, "electronic_polarisability_Å3_per_formula_unit": 18.0, "electronic_permittivity_tensor": [[3.22, 0, -0.42], [0, 2.67, 0], [-0.42, 0, 3.15]], "born_charges_e": [{"site": "Mg", "mean": 2.22, "tensor": [[2.08, 0.4, -0.03], [0.31, 2.35, 0.16], [0.22, -0.34, 2.23]]}, {"site": "Se1", "mean": 3.44, "tensor": [[5.04, 0, -1.54], [0, 1.13, 0], [-1.19, 0, 4.16]]}, {"site": "Se2", "mean": 2.83, "tensor": [[2.69, 1.35, -0.63], [0.57, 2.65, 0.25], [-0.72, -0.31, 3.15]]}, {"site": "O1", "mean": -1.51, "tensor": [[-1.76, -0.52, -0.4], [-0.14, -0.85, -0.03], [-0.5, -0.49, -1.92]]}, {"site": "O2", "mean": -1.95, "tensor": [[-2.38, 1.05, 1.5], [0.04, -1.49, -0.52], [0.96, -0.75, -1.98]]}, {"site": "O3", "mean": -1.56, "tensor": [[-1.08, -0.39, -0.14], [-0.5, -1.66, -0.73], [-0.34, -0.21, -1.96]]}, {"site": "O4", "mean": -1.75, "tensor": [[-2.07, -0.2, 0.47], [-0.1, -1.58, -0.13], [0.98, 0.08, -1.6]]}]}, "structure": {"cell": {"a": 12.593, "b": 5.251, "c": 11.558, "beta": 100.65}, "sites": [["Mg", "8f", 0.2355, 0.1637, 0.3567], ["Se", "4e", 0, 0.8831, 0.25], ["Se", "8f", 0.1463, 0.1405, 0.0682], ["O", "8f", 0.0773, 0.0771, 0.344], ["O", "8f", 0.1129, 0.1378, 0.637], ["O", "8f", 0.2035, 0.3171, 0.1875], ["O", "8f", 0.2421, 0.4929, 0.4664]], "relaxed_in": "r²SCAN", "starting_structure": "a guess, made by putting other elements into another crystal's structure, and relaxing or resizing it with learned potentials"}, "ground_state": {"method": "r²SCAN", "program": "dft", "energy_above_hull_meV_per_atom": 21, "magnetic_order": "none"}, "notes_on_the_results": {"notes": ["The remaining notes are on the crystal's structure and ground state.", "Learned potentials relaxed some other structures of this formula and put them higher, and DFT didn't calculate them, so one may still be lower."]}, "run_times": {"this_property": ["HSE06 single point (26 atoms, 9 k-points): 13 s on 16 vCPUs (AMD EPYC).", "HSE06 DFPT permittivity and Born charges with their ground state (26 atoms, 9 k-points, further k-points of its own for the field's response): 57 s on 16 vCPUs (AMD EPYC).", "Together these used 19 vCPU-minutes."]}}